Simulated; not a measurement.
{"formula": "C8H20Br2N2", "space_group": "P2_1/c", "property": "spin–orbit splittings at the band edges", "method": {"name": "r²SCAN with spin–orbit coupling", "program": "dft", "known_error": "In our tests on 11 semiconductors with no atom heavier than tellurium, r²SCAN's split-off energies were typically 5% under the measured ones (in Carrier and Wei, arXiv:cond-mat/0403409), while its gaps are usually too narrow, and its spin splittings have had only one test against measurement (Sakano et al., arXiv:1205.3005)."}, "notes": ["The bands, and so the gap, were made self-consistent with spin–orbit coupling, with no atom moved.", "The crystal has an inversion, which with time reversal keeps every level twofold, so no band's spins are split.", "Coordinates of k are in the reciprocal axes of the conventional cell.", "The remaining notes are on the crystal's structure and ground state.", "In a crystal of molecules, the gap in r²SCAN+rVV10 was typically 35 to 45% narrower than by G₀W₀ in our tests."], "structure": {"cell": {"a": 5.852, "b": 8.365, "c": 11.067, "beta": 92.42}, "sites": [["C", "4e", 0.1111, 0.0707, 0.1051], ["C", "4e", 0.1297, 0.2458, 0.4296], ["C", "4e", 0.1383, 0.6957, 0.913], ["C", "4e", 0.2059, 0.5757, 0.5453], ["H", "4e", -0.0062, 0.0394, 0.1757], ["H", "4e", 0.0041, 0.624, 0.8682], ["H", "4e", 0.0213, 0.1683, 0.3725], ["H", "4e", 0.2142, 0.1661, 0.8744], ["H", "4e", 0.2406, 0.6244, 0.9775], ["H", "4e", 0.2515, 0.1412, 0.1457], ["H", "4e", 0.2557, 0.1751, 0.4817], ["H", "4e", 0.2468, 0.7479, 0.3477], ["H", "4e", 0.2951, 0.6504, 0.6132], ["H", "4e", 0.3238, 0.545, 0.475], ["N", "4e", 0.0228, 0.6757, 0.4826], ["Br", "4e", 0.3996, 0.515, 0.2008]], "relaxed_in": "r²SCAN+rVV10", "starting_structure": "a measured one from the Crystallography Open Database"}, "values": {"r²SCAN_gap_without_the_coupling_eV": 5.48, "r²SCAN_gap_with_the_coupling_eV": 5.39, "valence_top_at": "zone-boundary point k = (0.5, 0, 0)", "conduction_bottom_at": "Γ", "valence_spin_splitting_meV": 0, "valence_spin_splitting_coefficient_α_eV_Å": 0, "conduction_spin_splitting_meV": 0, "conduction_spin_splitting_coefficient_α_eV_Å": 0}, "ground_state": {"method": "r²SCAN+rVV10", "program": "dft", "energy_above_hull_meV_per_atom": 132, "magnetic_order": "none"}, "notes_on_the_results": {"notes": ["Without the coupling, the valence edge at the zone-boundary point k = (0.5, 0, 0) has three levels within 195 meV. With it, the second pair of levels there lies 118 meV lower than the first, and the third 219 meV lower. The closest fit to one threefold level has a split-off energy of 98 meV. That doesn't count as a value, since without the coupling another level lies only 37 meV beyond them, and may be among those pairs.", "Without the coupling, the conduction edge isn't a threefold level that lies clear of the other bands, so it gets no split-off energy."]}, "run_times": {"this_property": ["r²SCAN single point, 2 runs (64 atoms): 7 s (16 k-points) and 13 s (90 k-points) on 16 vCPUs (AMD EPYC).", "r²SCAN single point with band energies, 2 runs (64 atoms, 16 k-points): 11 s (bands at 20 k-points) and 13 s (bands at 55 k-points) on 16 vCPUs (AMD EPYC).", "r²SCAN+SOC single point with band energies (64 atoms, 16 k-points, with a search for the band edges over many further k-points): 22 s on 16 vCPUs (AMD EPYC).", "Together these used 18 vCPU-minutes."]}}